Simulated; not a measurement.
{"formula": "BaFeF4", "space_group": "Cmc2_1", "property": "the electronic and static permittivities, Born charges and optical vibrations at Γ", "method": {"name": "the dielectric response, starting from the crystal as relaxed in RPBE", "program": "our DFT code", "run_in": "RPBE", "as_run": ["Our DFT code calculated the response to a field and the vibrations at Γ by perturbation theory in RPBE, for the relaxed crystal, in its magnetic order and averaged over that order's domains."], "by_quantity": ["birefringence: RPBE, of the electrons alone, at long wavelengths; in size", "refractive index: RPBE, of the electrons alone, at long wavelengths"], "in_general": "Perturbation theory gives the electronic permittivity and, except in most magnets, the Born charges. Where it can't take the ground state's functional, another stands in. Harmonic vibrations give the ions' part. Against measurements, r²SCAN's electronic permittivity was typically 5% off (HSE06's 2%), at worst 31% high or 66% low, and the top frequency 3%. Across 120 crystals, r²SCAN's static permittivity was typically 4% off below 20, and 21% above. Our DFT code gives the electrons' response and force constants. A repeat uses VASP. Our own scripts take slopes where runs give only forces or Berry phases, impose symmetry and sum rules, find the modes, and apply Gonze and Lee's formulas.", "caveats": ["In our tests r²SCAN's ε∞ was 7% above measurement in GaAs, but 29% in Cu₂O, whose band edge has d states."]}, "notes": ["Our DFT code calculated the response to a field and the vibrations at Γ by perturbation theory in RPBE, for the relaxed crystal, in its magnetic order and averaged over that order's domains."], "caution": "Some of these results are doubtful; see the notes after them.", "values": {"electronic_permittivity": 2.59, "static_permittivity": 16.3, "refractive_index": 1.609, "birefringence": 0.076, "lowest_optical_vibration_at_Γ_in_cm⁻¹": 43, "highest_vibration_at_Γ_without_the_longitudinal_shift_in_cm⁻¹": 433, "highest_vibration_at_Γ_with_the_longitudinal_shift_in_cm⁻¹": 469}, "structure": {"cell": {"a": 4.374, "b": 15.522, "c": 5.979}, "sites": [["Ba", "4a", 0, 0.1538, 0], ["Fe", "4a", 0, 0.4142, 0.041], ["F", "4a", 0, 0.0862, 0.5617], ["F", "4a", 0, 0.3053, 0.2344], ["F", "4a", 0, 0.3312, 0.7626], ["F", "4a", 0, 0.4705, 0.3979]], "relaxed_in": "RPBE", "starting_structure": "a measured one from the Crystallography Open Database"}, "notes_on_the_results": {"notes": ["Electronic permittivity ε∞, with the ions held: 2.72 along a, 2.47 along b and 2.57 along c, with a mean of 2.59. Well below the gap and above the vibrations, the mean gives a refractive index of 1.609, and the birefringence is 0.076. In RPBE, whose gaps are usually too narrow, the least direct gap is only 0.67 eV, so the index and the figures that follow from it may be too large. In our tests r²SCAN's ε∞ was 7% above measurement in GaAs, but 29% in Cu₂O, whose band edge has d states.", "Born charges in e, as means over directions: Ba +2.68 (principal values +2.33, +2.84 and +2.86), Fe +2.30, F1 −1.23 (principal values −1.92, −1.04 and −0.73), F2 −1.28 (principal values −1.50, −1.22 and −1.12), F3 −1.28 (principal values −1.58, −1.22 and −1.03), F4 −1.19 (principal values −1.75, −0.95 and −0.86). For a shift and a field along c they are +2.73, +2.22, −0.97, −1.24, −1.50 and −1.24.", "Static permittivity, with the ions free and the cell held: 12.0 along a, 22.4 along b and 14.5 along c, with a mean of 16.3. Of the 13.7 that the ions add to the mean, 4.68 comes from the vibration at 43 cm⁻¹ (kinetic energy 58% Ba and 33% F), 1.71 from that at 182 cm⁻¹ (57% F and 42% Fe) and 1.67 from that at 113 cm⁻¹ (63% F, 19% Fe and 18% Ba). The polar vibrations' mean frequency, weighted by what each adds and taken over inverse squares, is 64 cm⁻¹.", "Optical vibrations at Γ, without the longitudinal shift, run from 43 to 433 cm⁻¹, and number 33. The lowest one's kinetic energy is 58% Ba and 33% F, and the highest one's 88% F and 12% Fe. With the field that a long polar wave brings, the highest frequency in any direction is 469 cm⁻¹, and that vibration's kinetic energy is 72% F and 27% Fe."], "on_the_method": {"caveats": ["In RPBE, whose gaps are usually too narrow, the least direct gap is only 0.67 eV, so the index and the figures that follow from it may be too large."]}}, "run_times": {"this_calculation": ["Our DFT code, RPBE DFPT Γ-point phonons, permittivity and Born charges with their ground state (24 atoms, 100 k-points, 240-point k-mesh for the field's response in a reduced basis, spin-polarised): 79 min on 32 vCPUs (Intel Xeon)."]}}